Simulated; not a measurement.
{"material": "RuAl(110) on Sr-ended SrZrO₃(101) (orthorhombic perovskite structure)", "family": "metal films on oxides and halides", "design": {"metal": "RuAl(110)", "substrate": "SrZrO3(101):Sr"}, "interface": "RuAl(110) on Sr-ended SrZrO₃(101) (orthorhombic perovskite structure)", "metal_structure": "caesium chloride", "model": "A clean film on a clean face, at 0 K. It is strained to a common cell with at least six of its atoms to a layer, and never to a smaller one or a multiple of that, even where the two lattices match, so it usually meets the face at many different sites. The work of adhesion is the work to part them, or twice the metal's surface energy if that is less. The contact angle follows from it by the Young–Dupré equation.", "method": "r²SCAN+rVV10 with PAW at 450 eV, in the DFT code. The learned potential PET-MAD searched for the face's reconstruction and the film's placing, and DFT relaxed the lowest that it found, with the ceramic's lower half held and the film's outer layers rigid. There is no dipole correction. Each material's crystal and surface energy, and an insulator's band edges, were calculated once beforehand, and aren't among this design's timed runs.", "check_against_measurements": {"summary": "The work of adhesion was compared with published wetting, mostly read at second hand (Harding 1970, Ogino 1973, Li 1992, Gladkikh 2015, and others). Nearly all is of liquid drops, whose works were divided by 0.78, the median ratio of the liquids' measured tensions to the calculated surface energies. On 46 pairs, changes were 0.73 J/m² off, against 0.84 for predicting none, but changes of substrate alone were no better than predicting none, and Fe, Co and Ni on silica came out about 1 J/m² too low. So the least change is supported only for a change of metal. A single contact angle, fitted to all pairs, does better, at 0.60. Pairs that reacted in the laboratory were left out, though some are allowed here, such as Ti on MgO. The angle was not scored, and the height and the barrier are unchecked. Three pairs that were found later, on Y₂O₃ and BaTiO₃, were missed by 0.4 to 0.6 J/m², and leave those figures nearly as they are. Only 16 of the listed crystals were compared, so the rest are unchecked, as are films of Sb, Bi and compounds.", "properties": {"work of adhesion": {"bar": "missed, with an error in a change of 0.73 J/m² where at most 0.45 was allowed, and 73% of signs right where 80% were needed", "least_change_taken_as_resolved": "0.8 J/m²"}}, "failed": {"a work of adhesion's change between two substrates": "an error in a change of 0.68 J/m², against a bar of 0.45 and 0.60 for predicting no change"}}, "known_limit": "The work to part is the strained film's, while the metal's surface energy is the unstrained one. The contact angle, the cap on the work of adhesion and any interface energy therefore mix the two, and may be biased where the strain changes the film's area by over 5%, as it does in this cell. The size of that bias wasn't calculated.", "warnings": ["This face's ending names its highest atoms, or an ionic crystal's highest cation, which needn't make up its whole outer plane.", "To fit the cell, the film is strained by over 7% in one direction, far more than a thick film would hold. The work to part is that strained film's, while the metal's surface energy, which sets the contact angle and caps the work of adhesion, is the unstrained one.", "The film is perfectly ordered, and none of its elements is let gather at a face. Its contact angle is only formal."], "work_of_adhesion_J_per_m2": 1.13, "work_to_part_J_per_m2": 1.13, "work_to_part_before_sides_relax_J_per_m2": 2.06, "work_to_part_by_PET_MAD_J_per_m2": 0.83, "given_back_as_sides_relax_J_per_m2": {"film": 0.79, "ceramic": 0.14}, "contact_angle_degrees": 126, "metal_surface_energy_J_per_m2": 2.7, "ceramic_surface_energy_mean_of_both_faces_J_per_m2": 1.44, "first_layer_above_highest_ceramic_atom_angstrom": 2.53, "first_layer_to_nearest_ceramic_atom": {"Al–Sr": {"least_angstrom": 2.98, "mean_angstrom": 3.15, "film_atoms": 6, "film_atoms_near_the_least": 6, "near_means_within_angstrom": 0.35}, "Al–O": {"least_angstrom": 3.5, "mean_angstrom": 3.62, "film_atoms": 6, "film_atoms_near_the_least": 6, "near_means_within_angstrom": 0.35}, "Al–Zr": {"least_angstrom": 5.17, "mean_angstrom": 5.34, "film_atoms": 6, "film_atoms_near_the_least": 4, "near_means_within_angstrom": 0.35}, "Ru–Sr": {"least_angstrom": 3.42, "mean_angstrom": 3.46, "film_atoms": 6, "film_atoms_near_the_least": 6, "near_means_within_angstrom": 0.35}, "Ru–O": {"least_angstrom": 2.12, "mean_angstrom": 2.65, "film_atoms": 6, "film_atoms_near_the_least": 4, "near_means_within_angstrom": 0.35}, "Ru–Zr": {"least_angstrom": 4.16, "mean_angstrom": 4.51, "film_atoms": 6, "film_atoms_near_the_least": 4, "near_means_within_angstrom": 0.35}}, "in_the_top_angstrom_of_a_cell_of_the_bare_face": "4 O and 4 Sr", "area_angstrom2": 67.2, "film_principal_strains": [-0.0277, -0.0816], "angle_as_laid_between_film_shortest_in_plane_bond_and_face_shortest_repeat_degrees": 33.7, "k_mesh": [3, 3, 1], "electron_barrier_with_HSE06_edges_eV": 1.75, "ceramic_HSE06_gap_on_its_mesh_eV": 5.34, "barrier_range_over_the_middle_atoms_eV": 0.67, "barrier_definition": "The bulk's HSE06 conduction edge, lined up on the electrostatic potential at the slab's middle atoms, less the slab's r²SCAN+rVV10 Fermi level. The range is the span of those atoms' line-ups. That span is between single sites of a thin, relaxed slab, and isn't the mean's error. In 173 test designs the innermost atoms alone moved the mean by at most about 0.25 eV.", "bulk_HSE06_and_r2SCAN_edges_seconds_on_16_CPUs": 61, "crystals": ["SrZrO₃ is indexed in Pnma, with a = 5.824 Å, b = 8.187 Å, c = 5.776 Å, as DFT relaxed it. It started from the Crystallography Open Database's entry 1528398, which PET-MAD relaxed first.", "RuAl is indexed in Pm-3m, with a = 2.977 Å, as DFT relaxed it. It started from the Crystallography Open Database's entry 1527371, which PET-MAD relaxed first."], "structure_relaxed_by_PET_MAD": {"cell_angstrom": [[0.0, -8.187, 0.0], [8.203, 0.0, 0.0], [0.0, 0.0, 26.622]], "elements": ["Sr", "Sr", "O", "O", "O", "O", "Sr", "Sr", "O", "O", "O", "O", "Zr", "Zr", "Zr", "Zr", "O", "O", "O", "O", "Sr", "Sr", "O", "O", "O", "O", "Sr", "Sr", "O", "O", "O", "O", "Zr", "Zr", "Zr", "Zr", "O", "O", "O", "O", "Al", "Al", "Al", "Al", "Al", "Al", "Ru", "Ru", "Ru", "Ru", "Ru", "Ru", "Al", "Al", "Al", "Al", "Al", "Al", "Ru", "Ru", "Ru", "Ru", "Ru", "Ru", "Al", "Al", "Al", "Al", "Al", "Al", "Ru", "Ru", "Ru", "Ru", "Ru", "Ru", "Al", "Al", "Al", "Al", "Al", "Al", "Ru", "Ru", "Ru", "Ru", "Ru", "Ru"], "positions_angstrom": [[6.167, -6.14, 11.808], [1.81, -6.141, 11.938], [4.552, -3.929, 12.044], [4.549, -0.165, 12.04], [7.885, -4.293, 12.046], [7.887, -7.985, 12.048], [2.265, -2.043, 11.81], [6.282, -2.046, 11.755], [0.255, -2.045, 10.323], [2.107, -4.323, 10.312], [2.108, -7.958, 10.312], [4.413, -6.14, 10.085], [0.049, -0.027, 10.017], [0.05, -4.064, 10.016], [4.17, -8.192, 10.019], [4.171, -4.087, 10.024], [3.843, -2.046, 9.793], [6.217, -3.847, 9.651], [6.216, -0.242, 9.652], [8.096, -6.139, 9.724], [2.035, -6.141, 8.07], [6.082, -6.141, 8.014], [0.383, -3.769, 7.916], [0.383, -0.325, 7.916], [3.889, -4.418, 7.914], [3.889, -7.863, 7.914], [6.393, -2.047, 7.815], [2.253, -2.051, 7.576], [4.343, -2.051, 6.148], [6.255, -4.208, 6.286], [6.254, -8.082, 6.282], [0.217, -6.143, 6.198], [4.196, -8.124, 5.964], [0.126, -0.016, 5.985], [0.12, -4.082, 5.985], [4.192, -4.167, 5.963], [8.1, -2.052, 5.69], [2.16, -3.95, 5.731], [2.164, -0.163, 5.724], [4.224, -6.146, 5.5], [8.925, -6.144, 14.835], [8.923, -10.225, 14.733], [11.708, -6.132, 14.744], [11.695, -10.238, 14.792], [14.402, -6.138, 14.776], [14.422, -10.229, 14.758], [7.645, -8.158, 14.174], [7.656, -4.118, 14.159], [10.33, -8.183, 14.736], [10.309, -4.093, 14.735], [12.965, -8.208, 14.138], [12.978, -4.068, 14.158], [8.929, -8.183, 16.818], [8.93, -4.092, 16.827], [11.695, -8.187, 16.828], [11.696, -4.088, 16.82], [14.414, -8.186, 16.668], [14.415, -4.088, 16.666], [7.563, -6.138, 16.864], [7.573, -10.23, 16.829], [10.318, -6.137, 16.885], [10.308, -10.23, 16.876], [13.05, -6.136, 16.838], [13.057, -10.231, 16.849], [8.945, -6.138, 19.017], [8.945, -10.232, 19.017], [11.679, -6.138, 19.017], [11.679, -10.232, 19.017], [14.413, -6.138, 19.017], [14.413, -10.232, 19.017], [7.577, -8.185, 19.017], [7.577, -4.092, 19.017], [10.312, -8.185, 19.017], [10.312, -4.092, 19.017], [13.046, -8.185, 19.017], [13.046, -4.092, 19.017], [8.945, -8.185, 21.122], [8.945, -4.092, 21.122], [11.679, -8.185, 21.122], [11.679, -4.092, 21.122], [14.413, -8.185, 21.122], [14.413, -4.092, 21.122], [7.577, -6.138, 21.122], [7.577, -10.232, 21.122], [10.312, -6.138, 21.122], [10.312, -10.232, 21.122], [13.046, -6.138, 21.122], [13.046, -10.232, 21.122]]}, "structure_relaxed_by_DFT": {"cell_angstrom": [[0.0, -8.187, 0.0], [8.203, 0.0, 0.0], [0.0, 0.0, 26.622]], "elements": ["Sr", "Sr", "O", "O", "O", "O", "Sr", "Sr", "O", "O", "O", "O", "Zr", "Zr", "Zr", "Zr", "O", "O", "O", "O", "Sr", "Sr", "O", "O", "O", "O", "Sr", "Sr", "O", "O", "O", "O", "Zr", "Zr", "Zr", "Zr", "O", "O", "O", "O", "Al", "Al", "Al", "Al", "Al", "Al", "Ru", "Ru", "Ru", "Ru", "Ru", "Ru", "Al", "Al", "Al", "Al", "Al", "Al", "Ru", "Ru", "Ru", "Ru", "Ru", "Ru", "Al", "Al", "Al", "Al", "Al", "Al", "Ru", "Ru", "Ru", "Ru", "Ru", "Ru", "Al", "Al", "Al", "Al", "Al", "Al", "Ru", "Ru", "Ru", "Ru", "Ru", "Ru"], "positions_angstrom": [[6.16, -6.141, 11.798], [1.774, -6.139, 11.937], [4.573, -3.886, 12.013], [4.572, -0.206, 12.018], [7.862, -4.327, 12.028], [7.862, -7.955, 12.027], [2.318, -2.046, 11.809], [6.3, -2.046, 11.75], [0.269, -2.046, 10.349], [2.112, -4.312, 10.331], [2.112, -7.968, 10.332], [4.402, -6.14, 10.094], [0.054, -0.031, 10.002], [0.054, -4.062, 10.004], [4.176, -8.196, 10.001], [4.176, -4.084, 9.997], [3.848, -2.046, 9.748], [6.222, -3.852, 9.638], [6.222, -0.241, 9.639], [8.115, -6.141, 9.716], [2.035, -6.141, 8.07], [6.082, -6.141, 8.014], [0.383, -3.769, 7.916], [0.383, -0.325, 7.916], [3.889, -4.418, 7.914], [3.889, -7.863, 7.914], [6.393, -2.047, 7.815], [2.253, -2.051, 7.576], [4.343, -2.051, 6.148], [6.255, -4.208, 6.286], [6.254, -8.082, 6.282], [0.217, -6.143, 6.198], [4.196, -8.124, 5.964], [0.126, -0.016, 5.985], [0.12, -4.082, 5.985], [4.192, -4.167, 5.963], [8.1, -2.052, 5.69], [2.16, -3.95, 5.731], [2.164, -0.163, 5.724], [4.224, -6.146, 5.5], [8.92, -6.132, 14.837], [8.924, -10.241, 14.724], [11.703, -6.148, 14.736], [11.695, -10.226, 14.791], [14.4, -6.138, 14.778], [14.418, -10.234, 14.762], [7.683, -8.162, 14.144], [7.672, -4.117, 14.161], [10.3, -8.185, 14.759], [10.328, -4.094, 14.76], [12.945, -8.207, 14.14], [12.932, -4.071, 14.118], [8.933, -8.183, 16.885], [8.932, -4.094, 16.877], [11.686, -8.188, 16.878], [11.686, -4.089, 16.888], [14.412, -8.188, 16.685], [14.41, -4.09, 16.686], [7.564, -6.138, 16.868], [7.578, -10.233, 16.83], [10.318, -6.138, 16.86], [10.305, -10.232, 16.85], [13.041, -6.139, 16.84], [13.049, -10.232, 16.855], [8.943, -6.138, 19.016], [8.943, -10.232, 19.016], [11.678, -6.138, 19.016], [11.678, -10.232, 19.016], [14.412, -6.138, 19.016], [14.412, -10.232, 19.016], [7.576, -8.185, 19.017], [7.576, -4.092, 19.017], [10.31, -8.185, 19.017], [10.31, -4.092, 19.017], [13.044, -8.185, 19.017], [13.044, -4.092, 19.017], [8.943, -8.185, 21.122], [8.943, -4.092, 21.122], [11.678, -8.185, 21.122], [11.678, -4.092, 21.122], [14.412, -8.185, 21.122], [14.412, -4.092, 21.122], [7.576, -6.138, 21.122], [7.576, -10.232, 21.122], [10.31, -6.138, 21.122], [10.31, -10.232, 21.122], [13.044, -6.138, 21.122], [13.044, -10.232, 21.122]]}, "run_times": ["search of a film's placings with PET-MAD (88 atoms): 157 s on 16 vCPUs (AMD EPYC).", "r²SCAN+rVV10 relaxation of a slab, 5 runs (40 to 88 atoms): 38 to 299 s each on 16 vCPUs (AMD EPYC, Intel Xeon).", "r²SCAN+rVV10 levels of a slab (88 atoms): 50 s on 16 vCPUs (AMD EPYC)."]}